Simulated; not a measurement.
{"formula": "Na3Mg2MoO6", "space_group": "C2/m", "property": "effective masses", "method": {"name": "r²SCAN+U without spin–orbit coupling or phonons, as the bare bands' conductivity masses, averaged over each edge's carriers at 300 K", "program": "The DFT code and BoltzTraP2 26.3.1"}, "notes": ["A carrier's mass is the harmonic mean over directions.", "The distance to the next band is the least at one k-point, among the states within 0.1 eV of the edge.", "The moments are held in their order, which a real crystal may have lost at 300 K. Another order, even of nearly the same energy, can halve or double a heavy mass.", "Values are capped at 50 mₑ. A heavier mass is only rough, and the interpolation's noise can make it far too light.", "These masses can depend strongly on the U, and with the same U two codes differed by a quarter in one of our tests. Real carriers in such a crystal may hop as small polarons, which are left out.", "The remaining notes are on the crystal's structure and ground state.", "The gap in r²SCAN+U may be too narrow, but a U on Mo or W can also open a gap in a crystal that is really a metal.", "r²SCAN+U can choose the wrong magnetic order, or give one to a crystal that really has none.", "A U can give moments to a compound with one d electron that really has none, as it does the metal SrVO₃, and VO₂, whose ions really pair."], "caution": "Some of these results are doubtful; see the notes after them.", "values": {"electron_mass_mₑ": 5.5, "electron_masses_by_direction_mₑ": {"along a": 2.1, "along b": 15, "normal to the ab plane": "over 50"}, "electron_density_of_states_mass_mₑ": 12, "effective_density_of_conduction_states_at_300_K_per_cm3": 1.1e+21, "distance_to_the_next_conduction_band_of_its_spin_eV": 0.06, "hole_mass_mₑ": 14, "hole_masses_by_direction_mₑ": {"along b": 7.5, "at 6° from a": 15, "at 6° from the normal to the ab plane": "over 50"}, "hole_density_of_states_mass_mₑ": 17, "effective_density_of_valence_states_at_300_K_per_cm3": 1.8e+21, "distance_to_the_next_valence_band_of_its_spin_eV": 1.58}, "structure": {"cell": {"a": 5.252, "b": 9.266, "c": 5.607, "beta": 108.03}, "sites": [["Na", "2a", 0, 0, 0], ["Na", "4g", 0, 0.3266, 0], ["Mg", "4h", 0, 0.1709, 0.5], ["Mo", "2d", 0, 0.5, 0.5], ["O", "4i", 0.2575, 0, 0.6977], ["O", "8j", 0.2291, 0.3397, 0.7053]], "relaxed_in": "r²SCAN+U (U = 2.7 eV on Mo)", "starting_structure": "a calculated one from the Alexandria database"}, "ground_state": {"method": "r²SCAN+U", "program": "dft", "energy_above_hull_meV_per_atom": 12, "magnetic_order": "antiferromagnetic"}, "notes_on_the_results": {"notes": ["Electrons: 2.13 mₑ along a, 14.9 along b and 110 normal to the ab plane, with a harmonic mean of 5.49. Their density-of-states mass, with all bands and valleys, is 12.5 mₑ. At the edge's own wavevector, the next band of its spin lies 0.29 eV higher. Among the states within 0.1 eV of the edge, that vertical distance falls to about 0.06 eV.", "Holes: 7.45 mₑ along b, 15.4 at 6° from a and 110 at 6° from the normal to the ab plane, with a harmonic mean of 14.4. Their density-of-states mass, with all bands and valleys, is 17.2 mₑ. At the edge's own wavevector, the next band of its spin lies 1.73 eV lower. Among the states within 0.1 eV of the edge, that vertical distance falls to about 1.58 eV.", "The magnetic cell is twice as large as the crystal's primitive cell. That folds the bands, so the next band can be the same one, brought from another wavevector."], "on_the_method": {"known_error": "We have no test on magnets or on bands as narrow as its electrons' and holes', whose masses depend strongly on the functional and the U, and whose real carriers often hop as small polarons."}}, "run_times": {"this_property": ["r²SCAN+U single point with band energies, 6 runs (24 atoms, 144 k-points, spin-polarised): from 18 s (bands at 1 k-point) to 3.2 min (bands at 320 k-points) on 16 vCPUs, summing to 8.7 min.", "BoltzTraP2, band interpolation and Boltzmann transport (24 atoms, 6 bands, 566 irreducible k-points): 15 s on 4 vCPUs (Intel Xeon).", "Together these used 2.3 vCPU-hours."]}}